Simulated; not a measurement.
{"formula": "Mg(BF4)2", "space_group": "C2/c", "property": "effective masses", "method": {"name": "r²SCAN+rVV10 without spin–orbit coupling or phonons, as the bare bands' conductivity masses, averaged over each edge's carriers at 300 K", "program": "The DFT code and BoltzTraP2 26.3.1", "known_error": "We have no test on bands as narrow as its holes', whose masses depend strongly on the functional, and whose real carriers often hop as small polarons, while in our tests the electrons' masses of 12 semiconductors were 8% off HSE06's."}, "notes": ["A carrier's mass is the harmonic mean over directions.", "The distance to the next band is the least at one k-point, among the states within 0.1 eV of the edge.", "Values are capped at 50 mₑ. A heavier mass is only rough, and the interpolation's noise can make it far too light.", "The remaining notes are on the crystal's structure and ground state.", "The gap of a halide in r²SCAN+rVV10 is typically 25 to 35% too narrow, by our tests."], "caution": "The crystal's structure or ground state is in some doubt; see the notes after the results.", "values": {"electron_mass_mₑ": 0.66, "electron_masses_by_direction_mₑ": {"at 2° from c": 0.62, "along b": 0.68, "at 2° from the normal to the bc plane": 0.7}, "electron_density_of_states_mass_mₑ": 0.66, "effective_density_of_conduction_states_at_300_K_per_cm3": 1.3e+19, "conduction_bottom_at": "Γ", "distance_to_the_next_conduction_band_eV": 2.55, "hole_mass_mₑ": 33, "hole_masses_by_direction_mₑ": {"at 7° from the normal to the bc plane": 20, "along b": 43, "at 7° from c": "over 50"}, "hole_density_of_states_mass_mₑ": 36, "effective_density_of_valence_states_at_300_K_per_cm3": 5.4e+21, "valence_top_at": "Γ", "distance_to_the_next_valence_band_eV": 0.0}, "structure": {"cell": {"a": 12, "b": 6.31, "c": 8.956, "beta": 130.81}, "sites": [["Mg", "4e", 0, -0.006, 0.25], ["B", "8f", 0.0912, 0.2531, 0.5366], ["F", "8f", 0.0532, 0.2314, 0.1507], ["F", "8f", 0.0832, 0.2154, 0.6865], ["F", "8f", 0.1657, 0.0783, 0.533], ["F", "8f", 0.1531, 0.4409, 0.5605]], "relaxed_in": "r²SCAN+rVV10", "starting_structure": "a calculated one from the Alexandria database"}, "ground_state": {"method": "r²SCAN+rVV10", "program": "dft", "energy_above_hull_meV_per_atom": 65, "magnetic_order": "none"}, "notes_on_the_results": {"notes": ["Holes, whose edge lies at Γ: 20.2 mₑ at 7° from the normal to the bc plane, 42.8 along b and 59 at 7° from c, with a harmonic mean of 33.3. Their density-of-states mass, with all bands and valleys, is 35.8 mₑ. At the edge's own wavevector, the next band lies 0.05 eV lower. Among the states within 0.1 eV of the edge, that vertical distance falls to zero.", "The remaining notes are on the crystal's structure and ground state.", "The crystal's relaxation moved far from the starting structure.", "The crystal lies 65 meV per atom above another structure of this formula, one built by analogy with a form of BaB₂F₈, in space group P-3m1."]}, "run_times": {"this_property": ["r²SCAN+rVV10 single point with band energies, 5 runs (22 atoms, 45 k-points): from 9 s (bands at 72 k-points) to 22 s (bands at 320 k-points) on 16 vCPUs (AMD EPYC), summing to 79 s.", "BoltzTraP2, band interpolation and Boltzmann transport (22 atoms, 9 bands, 467 irreducible k-points): 8 s on 4 vCPUs (AMD EPYC).", "Together these used 22 vCPU-minutes."]}}